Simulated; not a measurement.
{"formula": "GaTaO4", "space_group": "C2/m", "property": "band gap under pressure", "method": {"name": "r²SCAN, from cells of slightly less and more volume with the shape and atoms relaxed, at 0 K", "program": "dft", "known_error": "In our tests of r²SCAN on nine mostly stiff crystals without moments, the gap's dE/d ln V was on average 1.0 eV from the measured one and its dE/dP 7 meV per GPa, though a soft crystal's error per GPa can be many times that."}, "notes": ["The slopes leave out spin–orbit coupling, which can change them.", "The remaining notes are on the crystal's structure and ground state.", "In a wide-gap oxide of Ti, V, Nb, Ta, Mo or W, the gap in r²SCAN is typically 0 to 15% below the measured edge of absorption, by our tests."], "caution": "The crystal's structure or ground state is in some doubt; see the notes after the results.", "structure": {"cell": {"a": 12.488, "b": 3.803, "c": 6.599, "beta": 107.87}, "sites": [["Ga", "4i", 0.1964, 0, 0.3129], ["Ta", "4i", 0.1045, 0, 0.7286], ["O", "4i", 0.0548, 0, 0.3678], ["O", "4i", 0.1382, 0, 0.0154], ["O", "4i", 0.2583, 0, 0.6459], ["O", "4i", 0.3632, 0, 0.2989]], "relaxed_in": "r²SCAN", "starting_structure": "a calculated one from the Open Quantum Materials Database"}, "values": {"gap_slope_with_pressure_meV_per_GPa": 9.7, "gap_slope_with_log_volume_eV": -1.92, "least_direct_gap_slope_with_log_volume_eV": -3.3, "hydrostatic_bulk_modulus_GPa": 197}, "ground_state": {"method": "r²SCAN", "program": "dft", "energy_above_hull_meV_per_atom": 11, "band_gap_eV": 4.71, "band_gap_with_spin_orbit_eV": 4.7, "magnetic_order": "none"}, "notes_on_the_results": {"notes": ["With 2% less and more volume (steps of 0.02 in ln V), and the shape and atoms relaxed, the pressure changes by +4.11 and −3.78 GPa, which is a bulk modulus of 197 GPa. Each 1% of volume changes a by 0.41%, b by 0.28% and c by 0.30%, and the angles too.", "The r²SCAN gap changes by +35 meV when squeezed and by −42 meV when stretched, so dE/d ln V is −1.92 eV and dE/dP is 9.7 meV per GPa.", "The least direct gap changes by +66 meV when squeezed and by −67 meV when stretched, so its dE/d ln V is −3.30 eV and its dE/dP is 16.8 meV per GPa.", "The remaining notes are on the crystal's structure and ground state.", "The crystal lies 11 meV per atom above another structure of this formula, one built by analogy with a form of InTaO₄, in space group P2/c."]}, "run_times": {"this_property": ["r²SCAN relaxation in a fixed cell, 7 runs (12 atoms, 270 k-points): from 12 s (3 steps) to 19 s (6 steps) on 16 vCPUs (AMD EPYC), summing to 1.7 min.", "r²SCAN single point with band energies, 3 runs (12 atoms, 72 k-points, bands at 78 k-points): 8 to 17 s each on 4 vCPUs (AMD EPYC), summing to 33 s.", "Together these used 29 vCPU-minutes."]}}